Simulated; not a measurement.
{"formula": "Fe2GaO4", "space_group": "C2/c", "property": "magnetic ordering temperature, exchange couplings and magnons", "method": {"name": "r²SCAN+U (U = 2.5 eV on Fe) fit to collinear orders' energies, with a classical Monte Carlo", "program": "The DFT code and UppASD 6.0.2", "known_error": "On oxides and fluorides with a U it was mostly too low, and came within a quarter of the measured ordering temperature for 7 of 9 in our first test but only 1 of 11 in a second, where it gave 0.1 to 2 times the measured one, and it was far too high for a ferromagnetic iodide."}, "notes": ["These values belong to the calculated collinear order, which may well not be the real one, and another order would have others.", "The couplings are from the energies of collinear orders, with the relaxed crystal held. 22 runs were made, in cells of up to 56 atoms. The k-meshes have 36 to 72 points.", "The Curie–Weiss temperature is much rougher than an ordering temperature, and can have the wrong sign where couplings compete.", "A coupling's neighbours are the number of such pairs that an atom of its first site has, on average.", "With a U the couplings and magnons may still be too strong. Classical spins order too low, which can hide that in the temperature.", "An element's sites are numbered as they come in the structure.", "The remaining notes are on the crystal's structure and ground state.", "In our tests on oxides, the gap in r²SCAN with a U missed measured ones by 0.5 eV on average, and was about as often too wide as too narrow.", "r²SCAN+U can choose the wrong magnetic order, or give one to a crystal that really has none.", "With a U, an order of the d orbitals can distort a crystal far more than it really does."], "caution": "Some of these results are doubtful; see the notes after them.", "structure": {"cell": {"a": 8.363, "b": 8.454, "c": 5.87, "beta": 134.17}, "sites": [["Fe", "4a", 0, 0, 0], ["Fe", "4c", 0.25, 0.25, 0], ["Ga", "4e", 0, 0.3821, 0.25], ["O", "8f", 0.0007, 0.2532, 0.5115], ["O", "8f", 0.2478, 0.0099, 0.0019]], "relaxed_in": "r²SCAN+U (U = 2.5 eV on Fe)", "starting_structure": "a calculated one from the Open Quantum Materials Database"}, "values": {"neel_temperature_K": null, "mean_field_temperature_K": null, "curie_weiss_temperature_K": 71, "model_keeps_the_order": null, "magnon_bandwidth_meV": null, "mean_spins_with_what_they_induce_μB": {"Fe1": 4.0, "Fe2": 5.0}, "chief_couplings": [{"pair": "Fe1–Fe1", "distance_Å": 2.92, "neighbours": 1, "spins": "opposed", "J_meV": -7.9}, {"pair": "Fe1–Fe1", "distance_Å": 2.95, "neighbours": 1, "spins": "parallel", "J_meV": -7.9}, {"pair": "Fe1–Fe1", "distance_Å": 5.87, "neighbours": 2, "spins": "opposed", "J_meV": -1.4}, {"pair": "Fe1–Fe1", "distance_Å": 5.95, "neighbours": 2, "spins": "opposed", "J_meV": -1.0}, {"pair": "Fe1–Fe2", "distance_Å": 2.98, "neighbours": 2, "spins": "parallel", "J_meV": 13.2}, {"pair": "Fe1–Fe2", "distance_Å": 2.98, "neighbours": 2, "spins": "half opposed", "J_meV": 6.6}, {"pair": "Fe1–Fe2", "distance_Å": 5.09, "neighbours": 1, "spins": "opposed", "J_meV": -1.2}, {"pair": "Fe1–Fe2", "distance_Å": 5.11, "neighbours": 1, "spins": "opposed", "J_meV": -1.2}, {"pair": "Fe2–Fe2", "distance_Å": 5.15, "neighbours": 4, "spins": "half opposed", "J_meV": -1.8}, {"pair": "Fe2–Fe2", "distance_Å": 5.87, "neighbours": 2, "spins": "opposed", "J_meV": -3.4}, {"pair": "Fe2–Fe2", "distance_Å": 5.95, "neighbours": 2, "spins": "opposed", "J_meV": -1.2}]}, "ground_state": {"method": "r²SCAN+U", "program": "dft", "energy_above_hull_meV_per_atom": 15, "magnetic_order": "antiferromagnetic"}, "notes_on_the_results": {"notes": ["They are fitted to E = −Σ J e·e over pairs of unit vectors, so a positive J favours parallel spins. There are 16 couplings, out to 5.9 Å, which take in those of longer bonds. Of the couplings, 7 are too small to tell from none, and taken as none. The fit misses the energies by 0.79 meV per spin, where those energies span 46 meV per spin. So large a misfit could hide weak couplings that matter, so the results are rough.", "All of one atom's couplings add up to: Fe1 +33.4, Fe2 +37.9 meV. In such a sum each counts as positive where it favours this order. In the model, parallel spins lie 8.4 meV per spin above this order, with the structure held.", "Cooled in UppASD, the model ends in a spiral or canted state, 1.2 meV per spin below this order. That gain is 6.4% of the cooled state's energy. In that state the Fe1–Fe2 pairs at 2.98 Å that are parallel in this order have a mean cosine of +0.72, and the Fe1–Fe2 pairs at 2.98 Å that are opposed in this order have a mean cosine of +0.31. The gain is under twice what the fit misses its own energies by, so it doesn't show which state is really lower.", "In a classical Monte Carlo (UppASD) the cooled state orders at 77 K, against 147 K in mean field. Since that state isn't the collinear order that was calculated, neither of its temperatures is given as a value.", "With the same couplings, quantum spins that all had one S would have mean-field and Curie–Weiss temperatures (S + 1)/S times as large as these classical ones. But the model's moments differ in size, and if the real spins do too, no such factor holds.", "The remaining notes are on the crystal's structure and ground state.", "The crystal's structure is within 0.1 Å of space group Imma.", "The crystal's relaxation began in space group Fd-3m with 14 atoms in the primitive cell, and didn't keep that symmetry."]}, "run_times": {"this_property": ["r²SCAN+U single point, 22 runs (spin-polarised): from 23 s (28 atoms, 72 k-points) to 2.0 min (56 atoms, 36 k-points) on 16 vCPUs (AMD EPYC), summing to 25 min.", "UppASD, classical Heisenberg Monte Carlo temperature scan with the model's ground state (8 spins and 52 couplings per cell, supercells of some thousands of spins): 2.2 min on 16 vCPUs (AMD EPYC).", "Together these used 7.1 vCPU-hours."]}}